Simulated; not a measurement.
{"formula": "MnSn2SbO8", "space_group": "Cmmm", "property": "a calculation that gave no result", "of": {"calculation": "the electrons' response", "settings": {"functional": "hse06"}}, "method": {"name": "the electrons' response in HSE06, for the crystal as relaxed in r²SCAN+U (U = 1.7 eV on Mn)", "program": "dft"}, "notes": ["The remaining notes are on the crystal's structure and ground state.", "In our tests on oxides, the gap in r²SCAN with a U missed measured ones by 0.5 eV on average, and was about as often too wide as too narrow.", "r²SCAN+U can choose the wrong magnetic order, or give one to a crystal that really has none."], "structure": {"cell": {"a": 6.518, "b": 6.628, "c": 6.387}, "sites": [["Mn", "2a", 0, 0, 0], ["Sn", "4l", 0, 0.5, 0.2464], ["Sb", "2d", 0, 0, 0.5], ["O", "4g", 0.2959, 0, 0], ["O", "4h", 0.3023, 0, 0.5], ["O", "8n", 0, 0.1915, 0.2607]], "relaxed_in": "r²SCAN+U (U = 1.7 eV on Mn)", "starting_structure": "a calculated one from the Alexandria database"}, "ground_state": {"method": "r²SCAN+U", "program": "dft", "energy_above_hull_meV_per_atom": 18, "magnetic_order": "antiferromagnetic"}, "notes_on_the_results": {"notes": ["The electrons settled in another magnetic state."]}, "run_times": {"this_calculation": ["HSE06 single point (24 atoms, 32 k-points, spin-polarised): 6.7 min on 16 vCPUs (Intel Xeon).", "HSE06 DFPT permittivity and Born charges with their ground state (24 atoms, 32 k-points, spin-polarised): 45 min on 32 vCPUs (Intel Xeon).", "Together these used 26 vCPU-hours."]}}